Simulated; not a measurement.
{"formula": "Al2GeO5", "space_group": "P-1", "property": "point defect", "of": {"defect": "Mg on Al's site", "site": ["Al", "2i", 0.4484, 0.7083, 0.6974]}, "method": {"name": "r²SCAN supercell at one k-point, searched from several starting structures in PBEsol, corrected for its size, and set against HSE06's band edges", "program": "VASP 6.6.1, with our DFT code for the band edges and the permittivity, and pydefect 0.10.1 for the correction", "known_error": "Twenty-four acceptors' levels were 0.26 eV from measured ones on average, and mostly too deep, and localised holes were up to 0.8 eV too deep; formation energies were 0.5 eV off for Schottky and Frenkel pairs, nearly all in halides, and a like calculation of neutral oxygen vacancies was 0.8 eV off."}, "notes": ["The remaining notes are on the crystal's structure and ground state.", "The gap in r²SCAN is typically 20 to 30% too narrow, by our tests."], "caution": "Some of these results are doubtful; see the notes after them.", "structure": {"cell": {"a": 5.641, "b": 7.262, "c": 8.03, "alpha": 73.91, "beta": 89.86, "gamma": 78.86}, "sites": [["Al", "2i", 0.0446, 0.3177, 0.2971], ["Al", "2i", 0.1409, 0.9025, 0.3898], ["Al", "2i", 0.3392, 0.1078, 0.0885], ["Al", "2i", 0.4484, 0.7083, 0.6974], ["Ge", "2i", 0.2059, 0.7015, 0.066], ["Ge", "2i", 0.309, 0.2944, 0.6679], ["O", "2i", 0.048, 0.2918, 0.0597], ["O", "2i", 0.0583, 0.2833, 0.5475], ["O", "2i", 0.1367, 0.8826, 0.631], ["O", "2i", 0.1639, 0.8989, 0.159], ["O", "2i", 0.2519, 0.5117, 0.7326], ["O", "2i", 0.258, 0.4882, 0.2438], ["O", "2i", 0.3215, 0.1185, 0.3183], ["O", "2i", 0.3732, 0.1029, 0.8625], ["O", "2i", 0.4425, 0.7256, 0.4607], ["O", "2i", 0.4465, 0.7171, 0.9284]], "relaxed_in": "r²SCAN", "starting_structure": "a guess, made by putting other elements into another crystal's structure, and relaxing or resizing it with learned potentials"}, "values": {"host_band_gap_eV": 6.04, "stable_charges": [0, -1], "further_charges_may_be_stable": true, "transition_levels": [{"charges": "0/-1", "above_valence_band_eV": 1.31, "below_conduction_band_eV": 4.72, "kind": "hole localised at the defect"}], "formation_energy_with_fermi_level_at_valence_band_top_eV": {"0": 1.94, "-1": 3.25}, "formation_energy_with_fermi_level_in_mid_gap_eV": 0.24, "growth_for_these_energies": {"favours_the_defect": "most", "chemical_potentials_from_elements_at_0_K_eV": {"Mg": -5.12, "Al": -6.63}, "in_equilibrium_with": ["O₂ gas at 1000 K and 1 bar", "solid MgAl₂O₄ from the Materials Project", "solid MgGeO₃ from the Materials Project"]}, "unpaired_electrons": {"0": 1, "-1": 0}, "capture_of_a_carrier": {"charge_before": 0, "captures": "electron", "zero_phonon_line_eV": 4.72, "relaxation_energy_eV": 1.26, "mean_phonon_energy_meV": 72, "huang_rhys_factor": 17.6, "classical_barrier_to_nonradiative_capture_eV": 2.37, "emission_peak_if_radiative_eV": 3.46, "emission_width_at_300_K_eV": 0.76}}, "ground_state": {"method": "r²SCAN", "program": "our DFT code", "energy_above_hull_meV_per_atom": 0, "magnetic_order": "none"}, "notes_on_the_results": {"notes": ["Charges from +1 to −1 were calculated, in a supercell of 96 atoms whose images lie 9.8 Å apart. There, at one mean-value k-point, away from Γ, VASP relaxed twelve defect structures with PBEsol, and then, with r²SCAN, the best at each charge that the defect held. A relaxation stops, often at its first step in the second functional, once it is predicted to gain under 4 meV more in the first or 8 meV in the second, and that gain is counted. One that runs out of steps may have up to 50 meV left. The size correction (after Kumagai and Oba) uses a static permittivity of 8.0 to 9.1 by axis. Of three sites it is on the one that is lowest at a charge of −1, by 0.24 and 0.37 eV in PBEsol. Its other charges were started only there, and on another site its levels may differ. Of the four sites that Al has, only three were calculated.", "Aligned by the mean electrostatic potential, HSE06's valence-band top lies 0.91 eV below r²SCAN's, and its conduction-band bottom 0.26 eV above r²SCAN's, whose gap is 4.87 eV with the supercell's settings. Unless it is said below, a deep level stays put while those edges move, so its depth changes by that edge's shift.", "At the level (0/−1) the hole is localised on a single O (one with 1 Al, 1 Ge and 1 Mg neighbours). Its energy is taken from the orbital that it empties, in the distorted cell with that orbital filled, since r²SCAN would spread it out, and moves with the valence-band top from r²SCAN to HSE06. It isn't known whether the defect can turn positive, since no starting structure put a second hole into the first one's distortion.", "At a charge of −1, it has 6 O at 1.97 to 2.06 Å, where Al had 6 O at 1.87 to 1.96 Å. At a charge of 0 the defect has the localised hole. 74% of its orbital is on one O, with 11% on another O nearby. The first O's bond to Ge, of 1.73 Å, lengthens by 0.09 Å, its bond to Al, of 1.86 Å, lengthens by 0.14 Å, and its bond to Mg, of 1.97 Å, lengthens by 0.07 Å.", "At a charge of 0 the defect can capture an electron from the conduction-band bottom, which frees 4.72 eV. The atoms then move, by 1.9 amu^½ Å in mass-weighted distance, and give 1.26 eV to phonons, so the emission peaks at 3.46 eV. Of that relaxation, 0.38 eV is the correction for the cell's size, mostly for the ions' polarisation beyond it. The motion and its forces are only those within the cell. By the forces that set off that motion, the phonons' mean energy is 72 meV, and so the Huang–Rhys factor is 18. That makes the band 0.71 eV wide at half its height in the cold, and 0.76 eV at 300 K. The two states' parabolas cross 2.4 eV up, which is the classical barrier to capture without light. Any error in HSE06's gap passes into these energies. Stiff modes rule the phonons' mean energy, so the Huang–Rhys factor is a lower bound. The electron is taken from its band's edge, though by this method it first traps itself in this crystal, by perhaps 0.25 eV, which would lower the zero-phonon line by as much. In our tests in GaN, this method's emission peaks were 0.15 to 0.9 eV too low.", "By this method a hole also traps itself in the perfect crystal, by 0.68 eV, so no more than the rest of its depth binds it to the defect.", "With the Fermi level at the valence-band top, the formation energy is 3.75 eV at a charge of +1. By these runs that charge is never stable, and in a larger cell the defect may not keep it.", "O₂ is taken as no richer than at 1000 K and 1 bar, and all else is at 0 K. With the Fermi level less than 2.78 eV below the conduction-band bottom its energy is below zero, so it would form until it had pushed the Fermi level back.", "Only the nearest neighbours are listed, so longer bonds may be left out. HSE06 often makes so wide a gap too narrow, by a few tenths of an eV or, in the widest, by over 2 eV, so levels may lie further from one edge or both than is given, and one just inside the true gap may be missed. The edges' error also passes into the formation energies of charged states, and of those with a shallow or localised carrier."]}, "run_times": {"this_property": ["Our DFT code, r²SCAN single point (32 atoms, 36 k-points): 13 s on 16 vCPUs (Intel Xeon).", "Our DFT code, HSE06 single point with band energies (32 atoms, 18 k-points, bands at 1 k-point): 76 s on 16 vCPUs (Intel Xeon).", "Our DFT code, r²SCAN single point with band energies (32 atoms, 60 k-points, bands at 4 k-points): 10 s on 16 vCPUs (Intel Xeon).", "Our DFT code, r²SCAN DFPT Γ-point phonons, permittivity and Born charges with their ground state (32 atoms, 36 k-points, further k-points of its own for the field's response): 1.8 min on 16 vCPUs (AMD EPYC).", "pydefect, finite-size charge corrections, 18 runs: 2 s each on 4 vCPUs (Intel Xeon), summing to 36 s.", "Its runs, timed or not, include those on the perfect crystal, and any on an element, but not those behind its hull of competing phases."]}}